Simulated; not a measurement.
{"property": "how strain changes a hop's barrier", "host": "silicon", "formula": "Si", "defect": "an interstitial H", "symbol": "H_i", "method": "Plane-wave PAW DFT, in a supercell of 256 sites with one k-point away from Γ, Gaussian smearing of 0.01 eV and no symmetry, at 0 K and without vibrations, dispersion or spin–orbit coupling. The starts are the lowest form and the highest saddle of the lowest path for long-range travel that a search with elastic bands had found in r²SCAN, without strain and with an older build. r²SCAN relaxed the atoms to 0.005 eV/Å without strain, and to 0.01 at each strain of the series. The saddle, to twice those forces, came from a minimum-mode search that tested its curvature and order once but not its ends, and was mostly followed by relaxations across that mode and our own Newton steps along it. HSE06 and PBEsol each moved the atoms again, without strain. Each method has its own lattice and elastic constants, and its cutoff's middle is 570 eV in r²SCAN, 510 eV in HSE06 and 510 eV in PBEsol. Each relaxed cell was searched for lower electronic states. A strained one starts from the unstrained structure and magnetic order, so another form may come lower under strain. Dipoles come from the stress less the perfect supercell's, averaged over the defect's own symmetry. Charged formation energies have Kumagai and Oba's correction, with r²SCAN's static permittivity and its slope in the strain. Their dipoles take the band edge's own slope, in place of the program's estimated offset. A barrier is a plain difference of energies.", "known_error": "This kind missed its check against measurements. The main methods missed five measured migration volumes, all small, by 93% of their mean size on average. Only one was in a host with a gap, germanium, where r²SCAN has the right sign but over twice the size. No saddle's anisotropy was checked. A migration volume can depend on the supercell's size, mostly in oxides and Ge. In r²SCAN a larger supercell changed 13 of 77 migration volumes by over 10% and 0.5 Å³, with a median of 19% among those. Ten of them were among the 32 in oxides, and two among the five in Ge.", "definitions": "Strain and stress are positive in tension. The conventional cell's a lies along x and its b in the plane of x and y, and tensors are listed as xx, yy, zz, yz, xz and xy. The elastic dipole is minus the formation energy's slope in the strain, with the atoms' chemical potentials fixed. The relaxation volume is that energy's slope in the pressure, where 1 Å³ is 6.24 meV/GPa. It's the crystal's change of volume at a fixed number of sites. An atom's listed neighbours are only its nearest, and may leave out bonds that are over about a tenth longer. A charged defect's values depend on where its electrons go, and have the Fermi level tied to the valence band's top unless they name the conduction band. Where a strain splits either edge, dipoles and slopes take its mean. The barrier is the saddle's energy over the lowest form's, which needn't lie beside it, and leaves out the defect's formation. The migration dipole is the saddle's less the mean over the lowest form's orientations, and a positive migration volume means that pressure raises the barrier. Under biaxial strain the crystal is a film on the named plane with a free face, and under uniaxial stress a bar along the named direction with free sides, both by linear elasticity. Slopes are for the printed orientation under each equivalent plane or direction. The series takes at each sign the one that lowers the energy most, as if the defect could turn, and does so for the form and the saddle separately, so it gives the easiest copy of this hop, which needn't be enough for long-range travel. The barrier's slopes hold only while a strain splits the lowest form's orientations by less than kT.", "notes": ["This charge needn't be the stable one at a given Fermi level."], "host_crystal": {"space_group": "Fd-3m", "a_b_c_Å": {"r²SCAN": [5.444, 5.444, 5.444], "HSE06": [5.439, 5.439, 5.439], "PBEsol": [5.432, 5.432, 5.432]}, "volume_per_atom_Å3": {"r²SCAN": 20.17, "HSE06": 20.11, "PBEsol": 20.04}, "bulk_modulus_GPa": {"r²SCAN": 97, "HSE06": 98, "PBEsol": 94}, "elastic_constants_in_r²SCAN_GPa": {"C11": 168, "C12": 61, "C44": 81}, "band_gap_eV": {"r²SCAN": 0.77, "HSE06": 1.14, "PBEsol": 0.47}, "gap_under_pressure_meV_per_GPa": {"r²SCAN": -17.7, "HSE06": -17.8, "PBEsol": -18.8}}, "lowest_form": {"charge": -1, "net_spin_μB": 0, "structure_in_r²SCAN": {"point_group_within_0.04_Å": "3m", "in_words": "One H lies between the sites, with 1 Si at 1.70 Å. The host's other largest moves are Si by 0.32 Å.", "nearest_atoms_Å": ["H 0.00 0.00 0.00", "Si 0.98 0.98 0.98"]}, "Bader_charges_and_volumes_in_r²SCAN": "H -0.55 e and 6.6 Å³", "elastic_dipole_eV": {"r²SCAN": [0.2, 0.2, 0.2, -0.7, -0.7, -0.7], "HSE06": [0.1, 0.1, 0.1, -0.7, -0.7, -0.7], "PBEsol": [-0.5, -0.5, -0.5, -0.6, -0.6, -0.6]}, "relaxation_volume_Å3": {"r²SCAN": 0.4, "HSE06": 0.2, "PBEsol": -0.8}, "relaxation_volume_with_the_Fermi_level_at_the_conduction_band_Å3": {"r²SCAN": 3.2, "HSE06": 3.1, "PBEsol": 2.2}}, "saddle": {"charge": -1, "net_spin_μB": 0, "structure_in_r²SCAN": {"point_group_within_0.04_Å": "-3m", "in_words": "One H lies between the sites, with 6 Si at 2.24 to 2.25 Å.", "nearest_atoms_Å": ["H 0.00 0.00 0.00", "Si -0.69 0.69 -2.02", "Si -2.02 -0.69 -0.69", "Si 0.69 2.02 -0.69", "Si 0.69 -0.69 2.02", "Si -0.69 -2.03 0.69", "Si 2.03 0.69 0.69"]}, "Bader_charges_and_volumes_in_r²SCAN": "H -0.36 e and 6.4 Å³", "elastic_dipole_eV": {"r²SCAN": [-0.4, -0.4, -0.4, -2.9, 2.9, 2.9], "HSE06": [-0.2, -0.2, -0.2, -2.9, 2.9, 2.9], "PBEsol": [-0.7, -0.7, -0.7, -2.9, 2.9, 2.9]}, "relaxation_volume_Å3": {"r²SCAN": -0.6, "HSE06": -0.4, "PBEsol": -1.2}, "relaxation_volume_with_the_Fermi_level_at_the_conduction_band_Å3": {"r²SCAN": 2.2, "HSE06": 2.5, "PBEsol": 1.8}}, "hop": {"largest_moves_between_its_ends": "H by (1.0, -1.8, -1.0) Å", "barrier_eV": {"r²SCAN": 0.4, "HSE06": 0.45, "PBEsol": 0.34}, "migration_dipole_eV": {"r²SCAN": [-0.6, -0.6, -0.6, -2.9, 2.9, 2.9], "HSE06": [-0.4, -0.4, -0.4, -2.9, 2.9, 2.9], "PBEsol": [-0.2, -0.2, -0.2, -2.9, 2.9, 2.9]}, "migration_volume_Å3": {"r²SCAN": -1.0, "HSE06": -0.6, "PBEsol": -0.4}, "slopes_of_the_barrier": {"meV_per_%_of_biaxial_strain": {"(0 0 1), (0 1 0), (1 0 0)": {"r²SCAN": 8, "HSE06": 5, "PBEsol": 3}}, "meV_per_%_of_strain_under_uniaxial_stress": {"[1 1 0], [1 0 1], [0 1 -1]": {"r²SCAN": -27, "HSE06": -28, "PBEsol": -30}, "[1 -1 0], [1 0 -1], [0 1 1]": {"r²SCAN": 34, "HSE06": 33, "PBEsol": 32}}}, "classical_rates_with_an_assumed_prefactor_of_1e13_per_s": {"at_400_°C": {"log10_of_hops_per_s": {"r²SCAN": 10.0, "HSE06": 9.6, "PBEsol": 10.5}, "factor_at_1_GPa_of_pressure": {"r²SCAN": 1.1, "HSE06": 1.1, "PBEsol": 1.0}, "range_of_the_methods_in_decades": 0.8}, "at_1000_°C": {"log10_of_hops_per_s": {"r²SCAN": 11.4, "HSE06": 11.2, "PBEsol": 11.7}, "factor_at_1_GPa_of_pressure": {"r²SCAN": 1.1, "HSE06": 1.0, "PBEsol": 1.0}, "range_of_the_methods_in_decades": 0.4}}}, "agreement_of_the_methods": "Each of the defect's volumes and slopes has 3 methods. Of the 7 that aren't close to zero, they differ on the sign of 1 (the volume of the lowest form), and their range is a median 32% of the largest size.", "series_in_r²SCAN": {"hydrostatic_pressure": {"volume_change_%": [-1.5, 0.0, 1.5], "pressure_GPa": [1.5, 0.0, -1.4], "lowest_form": {"mean_distance_from_H_to_its_1_nearest_Si_Å": [1.708, 1.701, 1.69]}, "saddle": {"mean_distance_from_H_to_its_6_nearest_Si_Å": [2.236, 2.246, 2.255]}, "barrier_eV": [0.394, 0.403, 0.413]}, "biaxial_strain_on_(0 0 1)_unless_another_is_named": {"strain_%": [-2.0, -1.0, 0.0, 1.0, 2.0], "stress_GPa": [-3.91, -1.9, 0.0, 1.78, 3.46], "volume_change_per_unit_strain": 1.27, "lowest_form": {"mean_distance_from_H_to_its_1_nearest_Si_Å": [1.719, 1.71, 1.701, 1.689, 1.677]}, "saddle": {"mean_distance_from_H_to_its_6_nearest_Si_Å": [2.23, 2.238, 2.246, 2.254, 2.263]}, "barrier_eV": [0.365, 0.389, 0.403, 0.403, 0.383]}, "uniaxial_stress_along_[1 1 0]_unless_another_is_named": {"strain_%": [-1.0, 0.0, 1.0], "stress_GPa": [-1.76, 0.0, 1.69], "volume_change_per_unit_strain": 0.59, "lowest_form": {"direction": ["[1 1 0]", null, "[1 -1 0]"], "mean_distance_from_H_to_its_1_nearest_Si_Å": [1.7, 1.701, 1.692]}, "saddle": {"direction": ["[1 -1 0]", null, "[1 1 0]"], "mean_distance_from_H_to_its_6_nearest_Si_Å": [2.245, 2.246, 2.253]}, "barrier_eV": [0.378, 0.403, 0.377]}}, "run_times": ["r²SCAN relaxation and search for lower states of the perfect supercell, in the DFT code (256 atoms): 229 s on 16 vCPUs (AMD EPYC).", "r²SCAN relaxation and search for lower states, in the DFT code (257 atoms): 186 s on 16 vCPUs (AMD EPYC).", "r²SCAN relaxations and searches for lower states under strain of the perfect supercell, in the DFT code, 4 runs (256 atoms): 250 to 488 s each on 16 vCPUs (AMD EPYC).", "r²SCAN relaxations and searches for lower states under strain, in the DFT code (257 atoms): 1,104 s on 16 vCPUs (AMD EPYC).", "r²SCAN saddle search and search for lower states, in the DFT code (257 atoms): 605 s on 16 vCPUs (AMD EPYC).", "r²SCAN saddle searches and searches for lower states under strain, in the DFT code (257 atoms): 1,431 s on 16 vCPUs (AMD EPYC).", "HSE06 relaxation and search for lower states of the perfect supercell, in the DFT code (256 atoms): 48 s on one H200.", "HSE06 relaxation and search for lower states, in the DFT code (257 atoms): 48 s on one H200.", "HSE06 saddle search and search for lower states, in the DFT code (257 atoms): 53 s on one H100.", "PBEsol relaxation and search for lower states of the perfect supercell, in the DFT code (256 atoms): 74 s on 16 vCPUs (AMD EPYC).", "PBEsol relaxation and search for lower states, in the DFT code (257 atoms): 85 s on 16 vCPUs (AMD EPYC).", "PBEsol saddle search and search for lower states, in the DFT code (257 atoms): 87 s on 16 vCPUs (AMD EPYC)."]}